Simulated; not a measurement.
{"material": "amorphous SiO₂/largely crystalline HfO₂ with an oxide layer of 75% Mo and 25% Gd", "family": "dipole layers between amorphous silica and largely crystalline hafnia", "design": {"dopant": "Mo", "codopant": "Gd", "share": 25}, "added_cations_1e14_per_cm2": {"Gd": 1.81, "Mo": 5.44}, "method": "Learned potentials made this structure. NEP89 quenched the two films, and PET-MAD relaxed them, and then, with every mass set to 25 u, melted the middle of the stack at 5000 K, held it at 3200 K for 4.5 ps, cooled it to 1400 K in 9 ps and then to 100 K, and relaxed it. r²SCAN in VASP at 420 eV (PAW, Γ point, dipole correction) then relaxed it for up to 12 steps, towards 0.12 eV/Å. Atoms tagged 0 stayed where the potentials put them, and those tagged 2 moved as one body. A threshold shift is the vacuum step of a blank, which is the same stack with a layer of HfO₂, less this stack's. The learned potential is poor for open 4f shells, so it melted Y in place of Gd, and only the DFT relaxation tells the two apart. There Gd is trivalent, with its 4f electrons held in the core, so their levels are left out of the gap. Our DFT code has no PAW file of Eu, Gd or Yb with 4f in the core, so VASP calculated these cells. The undoped ones are our DFT code's.", "check_against_measurements": "This method missed its check: for six elements, differences between mean shifts were 0.32 V off, where 0.25 was allowed and predicting no change gives 0.44. That supports a large change's direction, and not its size. The other quantities are unchecked. Measured with Gd alone, in other stacks: about −0.35 V from a cap of unknown dose, though +0.11 V without the gate's silicon overlayer (Caraveo-Frescas et al., Applied Physics Letters, 2012). No measured shift was compared for Mo.", "limits": "There is no silicon channel, gate metal or fixed charge, and the layer was put at the interface by hand. The potentials have no explicit long-range electrostatics. PET-MAD's energies favour large dipoles more than r²SCAN's do, so it probably exaggerates differences between layers. The slab's free faces can set its gap. The melt's height is fixed by an assumed volume for each oxide, which the added thickness mostly repeats.", "note": "This is one small glass. Its step scatters from glass to glass by 0.6 to 1.2 V, depending on the layer, so only the mean of many is a prediction. A state's shares are of its weight inside VASP's PAW spheres, and another division would give other shares.", "zero_of_the_shifts": "The blank only adds HfO₂ to HfO₂, which should shift nothing, yet its vacuum step lies 0.26 ± 0.05 V from that of the stack with no layer, for an unknown cause. So the zero of these shifts is unsure by about that much, and those from the blank were mostly more negative than the measured ones.", "threshold_shift_of_all_cells_V": {"mean": -0.372, "standard_error": 0.076, "cells": 127, "mean_from_the_stack_with_no_layer": -0.111}, "r2SCAN": {"vacuum_step_hafnia_less_silica_eV": -1.07, "slab_gap_eV": 2.248, "highest_filled_state_shares": {"Si": 0.0, "O": 0.93, "Hf": 0.06, "Mo": 0.01, "Gd": 0.0}, "lowest_empty_state_shares": {"Si": 0.01, "O": 0.25, "Hf": 0.02, "Mo": 0.72, "Gd": 0.0}, "threshold_shift_V": -0.535, "largest_force_left_eV_per_angstrom": 0.293, "dopants": {"Gd": {"effective_coordination_number": 5.66, "oxygen_bond_angstrom": 2.327, "share_of_its_oxygens_on_Si": 0.2, "share_of_its_oxygens_on_Hf": 0.6}, "Mo": {"effective_coordination_number": 4.33, "oxygen_bond_angstrom": 1.809, "share_of_its_oxygens_on_Si": 0.33, "share_of_its_oxygens_on_Hf": 0.41}}, "Si_O_Si_bridges": 41, "oxygens_on_one_Si": 14, "O_O_bonds": 0}, "structure_from_the_learned_potentials": {"cell_angstrom": [10.5, 10.5, 31.0], "elements": "Si Si O O Si O O Si O Si Si Si O O O O Si Si O O O O Si O O O O O Si O Si O O O O O Si O Si O Si O O O O O O O O O Si O Si Si Si Si O Si O O O O O Si Si O O O O O O Si O Hf O Hf O O O O O O O O O Hf O Hf Hf O O O O O O Hf Hf O Hf Hf O O O O O O Hf Hf O Hf Hf Hf O O Hf O Hf O O Hf O Hf O O Hf Hf O Hf O O O O O O Hf O O O O Hf O Hf O O Mo Gd O Gd O O O O Mo O O O O Mo O Mo O O O O O Mo O Mo O O O O O", "tags": "01100001000110100010110101011010010101101011100000010111000111101101010122212111112121121221121211112112222111212221222222221211222111221122111111111111111111111111111111111", "positions_angstrom": [[4.136, 7.156, 6.577], [9.629, 3.78, 15.61], [7.598, 2.591, 11.152], [8.192, 3.64, 8.896], [0.783, 10.255, 6.229], [3.46, 0.611, 9.261], [5.888, 6.121, 8.796], [5.9, 6.49, 11.607], [10.328, 5.417, 8.174], [1.398, 2.364, 6.723], [1.23, 7.497, 6.148], [0.14, 5.471, 13.348], [7.398, 7.1, 11.406], [1.045, 3.868, 6.299], [4.967, 2.624, 10.776], [9.166, 0.664, 9.094], [3.33, 0.616, 7.654], [4.938, 7.411, 9.193], [5.444, 6.653, 13.152], [4.761, 0.127, 7.115], [6.217, 0.563, 12.097], [9.755, 5.532, 20.019], [5.347, 4.935, 7.774], [2.994, 0.958, 11.9], [4.253, 4.158, 8.683], [8.26, 3.267, 16.22], [7.31, 9.97, 7.33], [1.305, 5.901, 9.983], [8.907, 6.558, 11.209], [4.71, 5.647, 6.458], [8.648, 3.512, 10.404], [0.608, 2.029, 8.104], [0.932, 1.259, 5.594], [1.068, 0.635, 10.248], [3.703, 7.352, 8.136], [2.157, 3.017, 10.321], [5.804, 9.42, 7.399], [5.886, 4.945, 11.052], [0.541, 1.081, 16.078], [8.168, 1.87, 6.949], [10.466, 1.515, 9.494], [9.794, 10.191, 6.826], [5.941, 1.74, 15.653], [2.808, 8.903, 13.943], [7.726, 10.455, 14.423], [0.265, 6.257, 5.705], [1.03, 7.616, 7.778], [5.348, 8.243, 6.33], [2.071, 10.156, 7.248], [5.714, 8.797, 8.902], [7.937, 3.423, 7.322], [10.06, 2.748, 10.455], [8.584, 0.428, 7.573], [2.52, 1.371, 10.423], [4.607, 4.158, 10.348], [1.865, 4.621, 10.861], [6.418, 3.913, 7.145], [10.377, 4.962, 6.612], [2.784, 7.264, 5.72], [4.776, 7.339, 10.783], [1.132, 4.706, 12.309], [8.84, 4.973, 10.982], [6.144, 2.618, 13.32], [0.256, 6.779, 8.943], [6.195, 2.159, 11.751], [3.696, 6.524, 15.221], [2.973, 2.084, 7.024], [9.603, 7.351, 9.923], [0.846, 8.879, 5.378], [9.816, 4.26, 14.067], [8.918, 4.305, 6.367], [4.748, 2.832, 15.475], [3.53, 0.288, 25.558], [10.15, 7.285, 24.094], [6.016, 2.036, 23.794], [8.301, 2.155, 21.299], [6.014, 5.535, 23.801], [7.232, 3.779, 21.813], [2.089, 7.385, 21.625], [1.623, 1.661, 19.99], [5.228, 4.349, 15.296], [4.465, 8.74, 19.822], [0.765, 9.034, 23.802], [9.817, 6.644, 12.547], [0.762, 5.536, 23.808], [2.921, 0.528, 13.774], [3.986, 2.735, 19.759], [2.237, 2.036, 25.186], [5.796, 7.122, 20.2], [8.778, 3.784, 25.563], [8.739, 2.041, 23.599], [7.629, 5.55, 14.349], [2.061, 0.181, 21.819], [3.492, 2.043, 23.602], [1.716, 3.445, 18.406], [10.15, 3.786, 24.091], [3.237, 1.939, 21.555], [9.944, 0.327, 19.079], [5.317, 9.686, 18.202], [3.113, 5.549, 21.471], [6.015, 9.035, 23.799], [4.041, 2.94, 16.983], [10.004, 0.232, 21.788], [3.49, 9.034, 23.606], [3.528, 3.785, 25.561], [8.736, 5.535, 23.606], [2.236, 5.534, 25.191], [3.348, 9.067, 21.506], [9.475, 2.666, 19.696], [8.372, 9.053, 21.582], [2.236, 9.034, 25.189], [0.551, 3.903, 20.203], [8.779, 0.288, 25.553], [8.777, 7.285, 25.564], [7.485, 9.034, 25.187], [7.268, 7.379, 21.583], [10.153, 0.286, 24.086], [6.337, 3.784, 25.612], [3.487, 5.535, 23.604], [7.487, 2.036, 25.183], [3.527, 7.285, 25.559], [4.903, 0.286, 24.088], [6.34, 0.287, 25.612], [1.087, 3.784, 25.618], [0.49, 7.202, 20.269], [7.485, 5.534, 25.189], [6.993, 5.447, 19.951], [8.417, 5.51, 21.501], [1.09, 0.286, 25.612], [1.087, 7.288, 25.622], [6.337, 7.286, 25.615], [4.583, 3.733, 21.988], [1.72, 5.608, 19.946], [4.533, 0.329, 21.937], [4.899, 3.785, 24.087], [8.739, 9.032, 23.604], [2.041, 3.718, 21.615], [9.864, 7.229, 21.996], [0.765, 2.037, 23.799], [4.9, 7.283, 24.088], [4.482, 5.549, 19.978], [5.759, 3.852, 20.327], [4.614, 7.296, 21.96], [6.702, 8.198, 18.724], [0.667, 0.13, 20.325], [8.675, 9.085, 17.866], [10.038, 5.11, 16.556], [8.274, 1.911, 17.875], [6.92, 2.395, 19.64], [0.782, 6.319, 14.609], [3.592, 2.231, 14.541], [0.07, 7.261, 18.074], [6.297, 0.751, 14.024], [3.431, 4.938, 11.12], [6.231, 7.073, 16.017], [1.188, 0.515, 14.712], [0.266, 2.672, 15.914], [2.953, 2.174, 18.181], [7.056, 0.077, 17.785], [6.051, 5.929, 14.772], [9.727, 0.351, 16.647], [4.846, 10.248, 14.241], [9.386, 8.609, 19.935], [1.576, 8.071, 16.315], [1.566, 9.133, 19.873], [3.16, 8.115, 15.484], [9.136, 7.781, 15.935], [0.027, 6.851, 16.324], [9.824, 3.796, 21.949], [1.832, 1.07, 17.158], [4.268, 8.985, 16.621], [3.912, 0.586, 18.545], [7.514, 0.272, 21.313]]}, "structure_after_r2SCAN": {"cell_angstrom": [10.5, 10.5, 31.0], "elements": "Si Si O O Si O O Si O Si Si Si O O O O Si Si O O O O Si O O O O O Si O Si O O O O O Si O Si O Si O O O O O O O O O Si O Si Si Si Si O Si O O O O O Si Si O O O O O O Si O Hf O Hf O O O O O O O O O Hf O Hf Hf O O O O O O Hf Hf O Hf Hf O O O O O O Hf Hf O Hf Hf Hf O O Hf O Hf O O Hf O Hf O O Hf Hf O Hf O O O O O O Hf O O O O Hf O Hf O O Mo Gd O Gd O O O O Mo O O O O Mo O Mo O O O O O Mo O Mo O O O O O", "tags": "01100001000110100010110101011010010101101011100000010111000111101101010122212111112121121221121211112112222111212221222222221211222111221122111111111111111111111111111111111", "positions_angstrom": [[4.136, 7.156, 6.577], [9.515, 3.678, 15.501], [7.607, 2.668, 11.239], [8.192, 3.64, 8.896], [0.783, 10.255, 6.229], [3.46, 0.611, 9.261], [5.888, 6.121, 8.796], [5.916, 6.483, 11.616], [10.328, 5.417, 8.174], [1.398, 2.364, 6.723], [1.23, 7.497, 6.148], [0.14, 5.418, 13.324], [7.41, 7.111, 11.427], [1.045, 3.868, 6.299], [4.992, 2.617, 10.777], [9.166, 0.664, 9.094], [3.33, 0.616, 7.654], [4.938, 7.411, 9.193], [5.463, 6.586, 13.165], [4.761, 0.127, 7.115], [6.274, 0.57, 12.11], [9.427, 5.274, 19.984], [5.347, 4.935, 7.774], [2.98, 0.961, 11.907], [4.253, 4.158, 8.683], [8.145, 3.138, 16.081], [7.31, 9.97, 7.33], [1.32, 5.901, 9.967], [8.924, 6.583, 11.215], [4.71, 5.647, 6.458], [8.648, 3.533, 10.41], [0.608, 2.029, 8.104], [0.932, 1.259, 5.594], [1.064, 0.635, 10.249], [3.703, 7.352, 8.136], [2.166, 3.014, 10.299], [5.804, 9.42, 7.399], [5.904, 4.946, 11.043], [0.355, 0.986, 15.982], [8.168, 1.87, 6.949], [10.464, 1.518, 9.496], [9.794, 10.191, 6.826], [5.804, 1.652, 15.689], [2.636, 8.861, 14.002], [7.572, 10.358, 14.507], [0.265, 6.257, 5.705], [1.03, 7.616, 7.778], [5.348, 8.243, 6.33], [2.071, 10.156, 7.248], [5.714, 8.797, 8.902], [7.937, 3.423, 7.322], [10.052, 2.75, 10.452], [8.584, 0.428, 7.573], [2.521, 1.37, 10.423], [4.627, 4.149, 10.348], [1.882, 4.62, 10.839], [6.418, 3.913, 7.145], [10.377, 4.962, 6.612], [2.784, 7.264, 5.72], [4.794, 7.338, 10.788], [1.14, 4.68, 12.281], [8.873, 5.008, 10.934], [6.032, 2.591, 13.361], [0.256, 6.779, 8.943], [6.2, 2.176, 11.794], [3.735, 6.453, 15.112], [2.973, 2.084, 7.024], [9.623, 7.376, 9.93], [0.846, 8.879, 5.378], [9.776, 4.202, 13.978], [8.918, 4.305, 6.367], [4.598, 2.746, 15.529], [3.159, 0.034, 25.508], [9.779, 7.031, 24.045], [5.645, 1.782, 23.745], [7.974, 1.902, 21.229], [5.642, 5.281, 23.752], [6.91, 3.529, 21.765], [1.746, 7.13, 21.6], [1.365, 1.391, 19.913], [5.123, 4.258, 15.382], [4.14, 8.517, 19.817], [0.394, 8.78, 23.752], [9.835, 6.626, 12.555], [0.391, 5.282, 23.758], [2.793, 0.476, 13.758], [3.69, 2.509, 19.754], [1.866, 1.782, 25.137], [5.456, 6.894, 20.197], [8.407, 3.53, 25.513], [8.368, 1.787, 23.549], [7.537, 5.33, 14.311], [1.725, -0.053, 21.808], [3.121, 1.789, 23.553], [1.444, 3.236, 18.398], [9.778, 3.531, 24.042], [2.913, 1.682, 21.52], [9.643, -0.034, 19.018], [5.079, 9.523, 18.268], [2.781, 5.292, 21.439], [5.644, 8.78, 23.75], [3.847, 2.813, 17.014], [9.662, -0.033, 21.738], [3.119, 8.779, 23.556], [3.157, 3.531, 25.511], [8.365, 5.28, 23.556], [1.865, 5.28, 25.142], [2.978, 8.812, 21.475], [9.215, 2.343, 19.667], [8.056, 8.8, 21.516], [1.864, 8.78, 25.14], [0.227, 3.655, 20.184], [8.407, 0.034, 25.503], [8.406, 7.031, 25.515], [7.114, 8.78, 25.138], [6.923, 7.147, 21.566], [9.782, 0.032, 24.036], [5.966, 3.53, 25.563], [3.116, 5.28, 23.555], [7.116, 1.782, 25.133], [3.156, 7.03, 25.51], [4.532, 0.032, 24.038], [5.968, 0.033, 25.563], [0.716, 3.53, 25.569], [0.159, 6.953, 20.248], [7.114, 5.28, 25.14], [6.663, 5.228, 19.939], [8.081, 5.275, 21.462], [0.719, 0.032, 25.563], [0.716, 7.033, 25.572], [5.966, 7.032, 25.565], [4.245, 3.492, 21.956], [1.383, 5.357, 19.946], [4.188, 0.078, 21.892], [4.528, 3.531, 24.038], [8.368, 8.777, 23.555], [1.707, 3.445, 21.564], [9.514, 6.973, 21.96], [0.394, 1.783, 23.75], [4.528, 7.029, 24.039], [4.159, 5.311, 19.962], [5.45, 3.623, 20.308], [4.255, 7.046, 21.925], [6.404, 7.996, 18.766], [0.362, -0.099, 20.282], [8.381, 8.798, 17.771], [9.888, 4.999, 16.466], [8.002, 1.725, 17.743], [6.627, 2.199, 19.583], [0.807, 6.203, 14.61], [3.453, 2.156, 14.561], [-0.118, 7.079, 18.062], [6.184, 0.685, 14.034], [3.446, 4.931, 11.109], [6.313, 6.932, 16.045], [1.023, 0.435, 14.615], [0.17, 2.589, 15.797], [2.707, 1.994, 18.153], [6.807, -0.151, 17.737], [5.999, 5.807, 14.796], [9.525, 0.306, 16.571], [4.704, 10.197, 14.172], [9.025, 8.276, 19.877], [1.62, 7.794, 16.46], [1.247, 8.879, 19.871], [3.104, 7.994, 15.472], [9.163, 7.704, 15.799], [-0.022, 6.708, 16.302], [9.479, 3.549, 21.9], [1.642, 0.909, 17.062], [4.242, 8.856, 16.568], [3.678, 0.4, 18.49], [7.192, 0.011, 21.205]]}, "run_times": ["melt and quench of 2 cells with the learned potential PET-MAD, 64 runs (173 atoms): 2,677 to 6,083 s each on 4 vCPUs (AMD EPYC, Intel Xeon).", "r²SCAN relaxation in VASP, 128 runs (173 atoms): 1,698 to 10,120 s each on 16 vCPUs (AMD EPYC, Intel Xeon).", "HSE06 single point in VASP, 4 runs (173 atoms): 1,449 to 2,208 s each on 16 vCPUs (AMD EPYC, Intel Xeon)."]}